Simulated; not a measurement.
{"formula": "Sr2Nb2O7", "space_group": "C2/m", "property": "electric field gradients and quadrupole couplings", "method": {"name": "r²SCAN", "program": "dft", "known_error": "In our tests on 74 crystals, 83 quadrupole couplings of various elements lay typically 10% from the measured ones, and within 25% four times in five, though small ones can be far off."}, "notes": ["The gradients are for atoms at rest. Vzz is the tensor's principal value of largest size. A coupling is the size of eQVzz/h, for the isotope's tabulated quadrupole moment Q (Stone, IAEA, INDC(NDS)-0833, 2021). A site's number counts its element's sites in the structure's order.", "The remaining notes are on the crystal's structure and ground state.", "In a wide-gap oxide of Ti, V, Nb, Ta, Mo or W, the gap in r²SCAN is typically 0 to 15% below the measured edge of absorption, by our tests."], "values": {"sites": {"Sr": {"Vzz_1e21_V_per_m2": 3.4, "asymmetry": 0.28, "isotope": "87Sr", "quadrupole_coupling_size_MHz": 25.1, "highest_NQR_line_MHz": 4.15}, "Nb": {"Vzz_1e21_V_per_m2": 9.37, "asymmetry": 0.2, "Vzz_axis": "towards a neighbouring O", "isotope": "93Nb", "quadrupole_coupling_size_MHz": 72.5, "highest_NQR_line_MHz": 12.0}, "O1": {"Vzz_1e21_V_per_m2": 2.64, "asymmetry": 0.34, "isotope": "17O", "quadrupole_coupling_size_MHz": 1.64, "highest_NQR_line_MHz": 0.48}, "O2": {"Vzz_1e21_V_per_m2": -1.56, "asymmetry": 0.5, "isotope": "17O", "quadrupole_coupling_size_MHz": 0.964, "highest_NQR_line_MHz": 0.277}, "O3": {"Vzz_1e21_V_per_m2": 0.81, "asymmetry": 0.06, "isotope": "17O", "quadrupole_coupling_size_MHz": 0.504, "highest_NQR_line_MHz": 0.151}}}, "structure": {"cell": {"a": 6.992, "b": 10.256, "c": 5.599, "beta": 102.14}, "sites": [["Sr", "4g", 0, 0.3119, 0], ["Nb", "4i", 0.2475, 0, 0.3981], ["O", "2c", 0, 0, 0.5], ["O", "4i", 0.4282, 0, 0.7006], ["O", "8j", 0.2292, 0.1498, 0.2164]], "relaxed_in": "r²SCAN", "starting_structure": "a calculated one from the Alexandria database"}, "ground_state": {"method": "r²SCAN", "program": "dft", "energy_above_hull_meV_per_atom": 75, "magnetic_order": "none"}, "notes_on_the_results": {"notes": ["By Löwdin's projections, Nb's d orbitals hold 3.10 electrons, and dxy + dx²−y² − (dxz + dyz)/2 − dz² is +0.17, with z along the axis of Vzz. These counts move charge from anions to cations, so they compare only between sites with like neighbours, and to about 0.03 electron. A positive imbalance makes Vzz more positive, but uneven p orbitals, which aren't counted, often outweigh it.", "The remaining notes are on the crystal's structure and ground state.", "The crystal lies 75 meV per atom above another structure of this formula, a measured one (COD 2106522) in space group Cmc2_1."]}, "run_times": {"this_property": ["r²SCAN single point with electric field gradients (11 atoms, 216 k-points): 11 s on 4 vCPUs (AMD EPYC).", "r²SCAN single point (11 atoms, 216 k-points): 17 s on 4 vCPUs (AMD EPYC).", "Together these used 1.9 vCPU-minutes."]}}